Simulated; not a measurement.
{"formula": "HfTi2Ni4Sb4", "space_group": "I-42m", "property": "second-order optical susceptibility", "method": {"name": "r²SCAN perturbation theory to third order, for the electrons at low frequency with the ions held", "program": "The DFT code, with our own scripts for the figures over directions", "known_error": "In our tests on CdTe, ZnGeP₂, GaAs and ZnO, whose gaps in r²SCAN are under 1.5 eV, the largest entries were 1.2, 1.2, 1.35 and 3.2 times those measured with infrared light (ZnO's by Zu et al., arXiv:2304.14532), and a smaller entry was far rougher."}, "notes": ["The response has local fields but no excitons, and keeps r²SCAN's own gap, which is about 0.8 eV on its k-mesh, though a mesh can miss the band edges.", "d is half of χ⁽²⁾, in Voigt's notation with x, y and z along a, b and c. Symmetry, and Kleinman's at low frequency, gives the entries that aren't listed, and all change sign in the inverted crystal.", "A powder's d is Kurtz and Perry's root mean square over orientations, which ignores phase matching. The largest d is a size, without its sign.", "A direction in square brackets is a lattice vector's.", "The values leave out spin–orbit coupling."], "caution": "The crystal's structure or ground state is in some doubt; see the notes after the results.", "values": {"powder_d_pm_per_V": 50.5, "largest_d_with_pump_and_harmonic_polarised_alike_pm_per_V": 69.1, "light_polarised_for_that_d": "along [221]", "d_pm_per_V": {"d14": -59.8}, "refractive_indices_for_light_polarised": {"across c": 4.4, "along c": 4.367}, "miller_ratio_pm_per_V": 0.008}, "structure": {"cell": {"a": 5.94, "c": 11.722}, "sites": [["Hf", "2a", 0, 0, 0], ["Ti", "4d", 0, 0.5, 0.25], ["Ni", "8i", 0.2403, 0.2403, 0.1323], ["Sb", "4c", 0, 0.5, 0], ["Sb", "4e", 0, 0, 0.263]], "relaxed_in": "r²SCAN", "starting_structure": "a calculated one from the Open Quantum Materials Database"}, "ground_state": {"method": "r²SCAN", "program": "dft", "energy_above_hull_meV_per_atom": 6, "magnetic_order": "none"}, "notes_on_the_results": {"notes": ["Miller's ratio is the powder's d over the cube of the mean linear susceptibility. The run bounds its own numerical error at 0.02 pm/V in an entry of d.", "The remaining notes are on the crystal's structure and ground state.", "Without spin–orbit coupling, a narrow gap in r²SCAN of a compound of Sb, Te, Hg or Tl can be too wide as well as too narrow."]}, "run_times": {"this_property": ["r²SCAN DFPT Raman tensors and χ⁽²⁾ with their ground state (11 atoms, 4×4×4 k-mesh, further k-points of its own for the field's response): 11 min on 16 vCPUs (Intel Xeon)."]}}